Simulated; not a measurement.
{"formula": "Y3IrAgAuIn3", "space_group": "P-6", "property": "optical response and colour of a metal", "method": {"name": "r²SCAN", "program": "dft", "known_error": "In our tests on 21 metals, its reflectance near 633 nm missed the measured one by 4 percentage points in the median, but by 19 to 28 in copper, TiN and AuAl₂, and in an earlier test by 38 in VN."}, "notes": ["The spectrum is that of independent particles, without local fields or spin–orbit coupling. The free electrons' damping isn't calculated, but taken as 0.1 eV. The transitions between bands are smeared by 0.1 eV, and their lifetimes, which would smooth peaks and dips, are left out.", "A reflectance is a flat surface's at normal incidence, and the colour is that of its mirror reflection in daylight. They and ε are means over polarisations. The film is free-standing and has that mean ε, and the sunlight is AM1.5G. The sphere is far smaller than the wavelength, and a value for a range is a mean over photon energy. The dip is the lowest clear local minimum from 390 to 750 nm, and its place is only rough.", "The lowest plasmon is taken as the first energy at which ε₁ rises through zero with an ε₂ under 2, or under 5 if that zero is sharp. The strongest peak of energy loss can lie far higher. Over 8 eV ε₁ often grazes zero, so the plasmon can be many eV wide, and another zero could have counted. Its energy hasn't been tested against measurement."], "structure": {"cell": {"a": 7.832, "c": 3.781}, "sites": [["Y", "3j", 0.3121, 0.0647, 0], ["Ir", "1b", 0, 0, 0.5], ["Ag", "1c", "1/3", "2/3", 0], ["Au", "1f", "2/3", "1/3", 0.5], ["In", "3k", 0.0654, 0.6663, 0.5]], "relaxed_in": "r²SCAN", "starting_structure": "a calculated one from the Open Quantum Materials Database"}, "values": {"unscreened_plasma_energy_of_free_electrons_eV": 3.62, "least_unscreened_plasma_energy_over_polarisations_eV": 2.64, "polarisation_of_plasmon_and_onset": "along c", "lowest_plasmon_eV": 12.69, "interband_onset_eV": null, "reflectance_percent": {"450 nm": 47, "550 nm": 50, "633 nm": 58, "650 nm": 58}, "permittivity_at_633_nm": {"ε1": -2.6, "ε2": 21}, "dip_in_reflectance": {"wavelength_nm": 440, "reflectance_percent": 47}, "interband_ε2": {"0.5 eV": 31, "0.75 eV": 29, "1 eV": 29, "1.25 eV": 30, "1.5 eV": 30, "2 eV": 20, "3 eV": 16, "5 eV": 5.9}, "plasmonic_quality_−ε1/ε2_at_633_nm": 0.12, "colour_CIELAB": {"L*": 77, "a*": 4, "b*": 4, "C*": 5}, "sunlight_absorbed_by_an_opaque_piece_percent": 43, "daylight_through_a_10_nm_film_percent": 26, "width_of_hyperbolic_range_eV": 0.0, "absorption_of_a_small_sphere_in_water_um2_per_um3": {"400 to 700 nm": 16, "700 to 1350 nm": 4.4}, "mean_interband_ε2_from_800_to_2500_nm": 30}, "ground_state": {"method": "r²SCAN", "program": "dft", "energy_above_hull_meV_per_atom": 0, "magnetic_order": "none"}, "notes_on_the_results": {"notes": ["The free electrons' plasma energy is 3.62 eV (2.6 across c and 5.0 along c). The plasmon is given for light polarised along c, where the crystal conducts best. That polarisation's ε₁ first rises through zero at 0.96 eV, but with an ε₂ of 28 that is too damped to count as a plasmon. The lowest zero that is sharp, or has little loss, is the plasmon at 12.69 eV.", "For light polarised along c, the ε₂ of the transitions between bands is already over 1 at 0.3 eV, the lowest energy that is looked at, so no onset is given. A clear window, in which it stays under 1 just above the plasmon, is looked for only where the plasmon lies under 5 eV.", "The absorption of a small sphere of it in water has no strong, clear peak between 0.5 and 5 eV, but rises to 88 μm² per μm³ by 5 eV. The sphere's plasmon needs ε₁ near −3.5 and a small ε₂.", "From 1.04 eV to 1.90 eV, ε₁ is negative for one polarisation and positive for another, and that is the widest of several such stretches. But to count as hyperbolic it has to be larger in size than ε₂ in both, and no such range is 0.05 eV wide. Within that stretch it comes nearest at 1.45 eV, where ε is 13 + 32i across c and −9.9 + 26i along c."]}, "run_times": {"this_property": ["r²SCAN single point with independent-particle optics (9 atoms, 432 k-points, 143 bands, k·p interpolation between the k-points): 2.3 min on 4 vCPUs (AMD EPYC)."]}}